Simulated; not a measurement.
{"formula": "Ba2CaLaS4", "space_group": "P2/m", "property": "optical response and colour of a metal", "method": {"name": "r²SCAN+rVV10", "program": "dft", "known_error": "In our tests on 21 metals, its reflectance near 633 nm missed the measured one by 4 percentage points in the median, but by 19 to 28 in copper, TiN and AuAl₂, and in an earlier test by 38 in VN."}, "notes": ["The spectrum is that of independent particles, without local fields or spin–orbit coupling. The free electrons' damping isn't calculated, but taken as 0.1 eV. The transitions between bands are smeared by 0.1 eV, and their lifetimes, which would smooth peaks and dips, are left out.", "A reflectance is a flat surface's at normal incidence, and the colour is that of its mirror reflection in daylight. They and ε are means over polarisations. The film is free-standing and has that mean ε, and the sunlight is AM1.5G. The sphere is far smaller than the wavelength, and a value for a range is a mean over photon energy.", "r²SCAN+rVV10 misplaces the f levels of La, so the transitions from or to them are unreliable.", "The lowest plasmon is taken as the first energy at which ε₁ rises through zero with an ε₂ under 2, or under 5 if that zero is sharp. The strongest peak of energy loss can lie far higher."], "values": {"unscreened_plasma_energy_of_free_electrons_eV": 3.18, "least_unscreened_plasma_energy_over_polarisations_eV": 3.01, "polarisation_of_plasmon_and_onset": "none, as they are those of the mean ε", "lowest_plasmon_eV": 1.42, "interband_onset_eV": null, "width_of_clear_window_above_plasmon_eV": 2.07, "reflectance_percent": {"450 nm": 12, "550 nm": 8, "633 nm": 6, "650 nm": 6}, "permittivity_at_633_nm": {"ε1": 2.5, "ε2": 0.71}, "interband_ε2": {"0.5 eV": 0.28, "0.75 eV": 1.8, "1 eV": 0.56, "1.25 eV": 0.35, "1.5 eV": 0.3, "2 eV": 0.58, "3 eV": 0.1, "5 eV": 4.5}, "colour_CIELAB": {"L*": 34, "a*": 0, "b*": -12, "C*": 12}, "sunlight_absorbed_by_an_opaque_piece_percent": 70, "daylight_through_a_10_nm_film_percent": 93, "width_of_hyperbolic_range_eV": 0.0, "absorption_of_a_small_sphere_in_water_um2_per_um3": {"400 to 700 nm": 2.2, "700 to 1350 nm": 24}, "mean_interband_ε2_from_800_to_2500_nm": 0.66}, "structure": {"cell": {"a": 7.359, "b": 4.257, "c": 7.529, "beta": 109.1}, "sites": [["Ba", "1a", 0, 0, 0], ["Ba", "1e", 0.5, 0.5, 0], ["Ca", "1f", 0, 0.5, 0.5], ["La", "1g", 0.5, 0, 0.5], ["S", "2m", 0.2385, 0, 0.7213], ["S", "2n", 0.2559, 0.5, 0.2767]], "relaxed_in": "r²SCAN+rVV10", "starting_structure": "a calculated one from the Alexandria database"}, "ground_state": {"method": "r²SCAN+rVV10", "program": "dft", "energy_above_hull_meV_per_atom": 43, "magnetic_order": "none"}, "notes_on_the_results": {"notes": ["The free electrons' plasma energy is 3.18 eV (3.3 at 54° from a, 3.3 along b and 3.0 at 35° from c). With the transitions between bands, the lowest plasmon lies at 1.42 eV, where the mean ε₁ rises through zero and ε₂, with the free electrons' part, is 0.66.", "Up to 8 eV, the mean ε₂ of the transitions between bands has local peaks of 1.8 at 0.8 eV, 0.58 at 1.9 eV and 7.3 at 7.5 eV. It is already over 1 at 0.3 eV, the lowest energy that is looked at, so no onset is given. But it falls under 1 higher up. Counting only energies below 5 eV, it stays there longest from 0.88 eV, and that stretch ends at 3.48 eV. It stays under 1 from the plasmon up to 3.48 eV, which is a clear window of 2.07 eV.", "At 633 nm, depending on the polarisation, the reflectance runs from 5 to 8%, a contrast of 2 points by the unrounded values.", "Between 0.5 and 5 eV, a small sphere of it in water absorbs with its most prominent peak at 1.11 eV, where its cross-section for each volume is 106 μm² per μm³ and ε is −3.5 + 0.92i for the polarisation that absorbs most. The sphere's plasmon needs ε₁ near −3.5 and a small ε₂.", "From 7.64 eV to 7.76 eV, ε₁ is negative for one polarisation and positive for another. But to count as hyperbolic it has to be larger in size than ε₂ in both, and no such range is 0.05 eV wide. Within that stretch it comes nearest at 7.70 eV, where ε is −0.31 + 6.8i along b and 0.33 + 7.2i at 13° from c."]}, "run_times": {"this_property": ["r²SCAN+rVV10 single point with independent-particle optics (8 atoms, 250 k-points, 122 bands, k·p interpolation between the k-points): 38 s on 16 vCPUs (AMD EPYC)."]}}